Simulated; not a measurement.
{"formula": "HfFeSb", "space_group": "F-43m", "property": "Mössbauer parameters", "of": {"nucleus": "121Sb"}, "method": {"name": "r²SCAN", "program": "dft", "known_error": "In our tests its isomer shifts missed 16 measured ones by 0.5 mm/s on average, and its quadrupole couplings missed 83 measured ones of various elements, three of them Sb's, by 10% in the median."}, "notes": ["The parameters are for atoms at rest. Velocities are for the γ ray of 37.13 keV.", "The hyperfine field rests on the calculated magnetic order, leaves out its orbital and dipolar parts, and isn't given as a value. At Sb in Pd₂MnSb it was 15% too large (Phys. Rev. C 13, OSTI 7362589).", "The isomer shift is against InSb, from the density at the nucleus by a straight line that is fitted to the measured shifts of 16 sites. In our tests that line put InSb itself at +0.47 mm/s, and not at zero. How well it ranks similar crystals hasn't been tested.", "The values leave out spin–orbit coupling.", "The remaining notes are on the crystal's structure and ground state.", "r²SCAN puts the magnetic metals Cr, Fe and Co too low in energy beside many of their compounds, so one that has been made can seem unstable, most of all where that element is among its competing phases.", "r²SCAN can give a metal moments that are too large, or that the real one lacks, and can choose the wrong order."], "caution": "The crystal's structure or ground state is in some doubt; see the notes after the results.", "structure": {"cell": {"a": 6.123}, "sites": [["Hf", "4a", 0, 0, 0], ["Fe", "4c", 0.25, 0.25, 0.25], ["Sb", "4b", 0.5, 0.5, 0.5]], "relaxed_in": "r²SCAN", "starting_structure": "a calculated one from the Open Quantum Materials Database"}, "values": {"sites": {"Sb": {"isomer_shift_mm_per_s": 2.95, "quadrupole_coupling_mm_per_s": 0, "contact_hyperfine_field_T": null}}}, "ground_state": {"method": "r²SCAN", "program": "dft", "energy_above_hull_meV_per_atom": 82, "magnetic_order": "ferromagnetic"}, "notes_on_the_results": {"notes": ["At Sb the calculation gives a contact hyperfine field of +7.2 T, counted as positive along the crystal's net spin moment.", "By Löwdin's projections, Sb's valence shell holds 1.47 s and 3.74 p electrons. These counts move charge from anions to cations, so they compare only between sites with like neighbours, and to about 0.03 electron. In a few test crystals an s electron was worth about −19 mm/s of shift, and a p electron +1.", "The remaining notes are on the crystal's structure and ground state.", "Learned potentials relaxed some other structures of this formula and put them higher, and DFT didn't calculate them, so one may still be lower."]}, "run_times": {"this_property": ["r²SCAN single point with electric field gradients (3 atoms, 26×26×26 k-mesh, spin-polarised): 82 s on 16 vCPUs (Intel Xeon).", "r²SCAN single point with electric field gradients (3 atoms, 19×19×19 k-mesh, spin-polarised): 1.7 min on 4 vCPUs (Intel Xeon).", "r²SCAN single point (3 atoms, 16×16×16 k-mesh, spin-polarised): 43 s on 4 vCPUs (AMD EPYC).", "Together these used 32 vCPU-minutes."]}}